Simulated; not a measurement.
{"material": "amorphous Y₀.₈Ta₀.₂O₁.₇ on GaN", "family": "amorphous insulators on GaN and silicon carbide", "design": {"channel": "GaN", "host": "Y", "guest": "Ta", "share": 0.2, "nitrogen": 0}, "what": "one periodic stack of amorphous Y₀.₈Ta₀.₂O₁.₇ and GaN(0001), with two interfaces", "formula": "Ga120Ta8Y32H18N120O77", "method": "Quenched from the melt with the learned potential PET-MAD, and partly relaxed in r²SCAN with the channel's inner planes held. The barriers use this stack's line-up, HSE06 edges for the channel, and dielectric-dependent PBE0 edges for the vibrating glass. The channel is two mirrored halves, whose backs are capped with hydrogen and face each other across a gap.", "check_against_measurements": {"summary": "Barriers for holes were compared with 18 photoemission values from three groups, mostly of simple oxides on GaN. A change of insulator within one group's values was 0.63 eV off, against 1.03 eV for predicting no change, but among the metal oxides alone it was hardly better than predicting no change. Barriers for electrons failed the same check (1.6 eV off, no better than no change), and oxynitrides, the interface's own dipole and the other properties are unchecked.", "properties": {"barrier for holes": {"bar": "missed, with an error in a change of 0.63 eV, where 0.5 was allowed and predicting no change gives 1.03", "least_change_taken_as_resolved": "0.65 eV"}}, "failed": {"barrier for electrons": "an error in a change of 1.63 eV, against a bar of 0.50 and 1.60 for predicting no change"}}, "known_limit": "Against 12 measured cases on GaN and SiC, ten of this method's conduction edges were within about 0.8 eV, as often high as low. MgO's was about 3 eV too low, and that of an oxide of Al and Ti 1.5 eV too high. So a change in the barrier for electrons between insulators was no better than predicting none.", "caveats": ["By our own rule, a cell is partly crystallised if its cations' strongest Bragg peak is over half a perfect crystal's. Glassy ones have 0.15 to 0.4 of it, and some lie between.", "The hybrid's gaps of these glasses can miss those of real films by about 2 eV either way. Silica's is 9.9 eV against a measured 8.9 (Afanas'ev and Stesmans, 2000), and MgO's barriers on GaN are 2.3 eV for holes and 0.1 for electrons, against a measured 1.2 and 2.8 (Supardan and colleagues, 2019)."], "quench_ps": 13.8, "partly_crystallised": false, "strongest_bragg_peak_of_the_cations": 0.39, "barriers_ev": {"electrons": 1.154, "holes": 1.53}, "r2scan_gap_at_one_k_point_ev": 2.021, "largest_force_left_ev_angstrom": 0.12, "structure_from_learned_potential": {"lattice_angstrom": [[9.567, 5.524, 0.0], [-9.567, 5.524, 0.0], [0.0, 0.0, 47.823]], "sites_fractional": [["Ga", 0.0067, 0.5012, 0.5875], ["Ga", 0.1684, 0.833, 0.5863], ["Ga", 0.0053, 0.9996, 0.5873], ["Ga", 0.1719, 0.3348, 0.5874], ["Ga", 0.3398, 0.6782, 0.5881], ["Ga", 0.3337, 0.164, 0.5849], ["Ga", 0.502, 0.5101, 0.5871], ["Ga", 0.6689, 0.8442, 0.5887], ["Ga", 0.5092, 0.0142, 0.5874], ["Ga", 0.6638, 0.3422, 0.5876], ["Ga", 0.8328, 0.6707, 0.5886], ["Ga", 0.8373, 0.1741, 0.5889], ["N", 0.1704, 0.6692, 0.5734], ["N", 0.3361, 0.9991, 0.5729], ["N", 0.1681, 0.167, 0.5731], ["N", 0.3344, 0.5072, 0.574], ["N", 0.5047, 0.8435, 0.5738], ["N", 0.4964, 0.3383, 0.5733], ["N", 0.6697, 0.6756, 0.5742], ["N", 0.8394, 0.0064, 0.5752], ["N", 0.6746, 0.1794, 0.5735], ["N", 0.8374, 0.505, 0.5749], ["N", 0.0009, 0.8332, 0.5736], ["N", 0.0048, 0.335, 0.5738], ["Ga", 0.1674, 0.6667, 0.5327], ["Ga", 0.334, 0.9993, 0.5322], ["Ga", 0.1664, 0.1667, 0.5324], ["Ga", 0.3333, 0.5011, 0.533], ["Ga", 0.5006, 0.8345, 0.533], ["Ga", 0.4999, 0.3343, 0.5324], ["Ga", 0.6674, 0.6683, 0.5331], ["Ga", 0.834, 0.001, 0.5334], ["Ga", 0.6682, 0.1685, 0.5328], ["Ga", 0.8341, 0.5008, 0.5334], ["Ga", 0.9997, 0.833, 0.5327], ["Ga", 0.0003, 0.3332, 0.533], ["N", 0.0, 0.5, 0.519], ["N", 0.1667, 0.8333, 0.519], ["N", 0.0, 0.0, 0.519], ["N", 0.1667, 0.3333, 0.519], ["N", 0.3333, 0.6667, 0.519], ["N", 0.3333, 0.1667, 0.519], ["N", 0.5, 0.5, 0.519], ["N", 0.6667, 0.8333, 0.519], ["N", 0.5, 0.0, 0.519], ["N", 0.6667, 0.3333, 0.519], ["N", 0.8333, 0.6667, 0.519], ["N", 0.8333, 0.1667, 0.519], ["Ga", 0.0, 0.5, 0.4781], ["Ga", 0.1667, 0.8333, 0.4781], ["Ga", 0.0, 0.0, 0.4781], ["Ga", 0.1667, 0.3333, 0.4781], ["Ga", 0.3333, 0.6667, 0.4781], ["Ga", 0.3333, 0.1667, 0.4781], ["Ga", 0.5, 0.5, 0.4781], ["Ga", 0.6667, 0.8333, 0.4781], ["Ga", 0.5, 0.0, 0.4781], ["Ga", 0.6667, 0.3333, 0.4781], ["Ga", 0.8333, 0.6667, 0.4781], ["Ga", 0.8333, 0.1667, 0.4781], ["N", 0.1667, 0.6667, 0.4647], ["N", 0.3333, 1.0, 0.4647], ["N", 0.1667, 0.1667, 0.4647], ["N", 0.3333, 0.5, 0.4647], ["N", 0.5, 0.8333, 0.4647], ["N", 0.5, 0.3333, 0.4647], ["N", 0.6667, 0.6667, 0.4647], ["N", 0.8333, 1.0, 0.4647], ["N", 0.6667, 0.1667, 0.4647], ["N", 0.8333, 0.5, 0.4647], ["N", 0.0, 0.8333, 0.4647], ["N", 1.0, 0.3333, 0.4647], ["Ga", 0.1667, 0.6667, 0.4238], ["Ga", 0.3333, 1.0, 0.4238], ["Ga", 0.1667, 0.1667, 0.4238], ["Ga", 0.3333, 0.5, 0.4238], ["Ga", 0.5, 0.8333, 0.4238], ["Ga", 0.5, 0.3333, 0.4238], ["Ga", 0.6667, 0.6667, 0.4238], ["Ga", 0.8333, 1.0, 0.4238], ["Ga", 0.6667, 0.1667, 0.4238], ["Ga", 0.8333, 0.5, 0.4238], ["Ga", 0.0, 0.8333, 0.4238], ["Ga", 1.0, 0.3333, 0.4238], ["N", 0.0, 0.5, 0.4104], ["N", 0.1667, 0.8333, 0.4104], ["N", 0.0, 0.0, 0.4104], ["N", 0.1667, 0.3333, 0.4104], ["N", 0.3333, 0.6667, 0.4104], ["N", 0.3333, 0.1667, 0.4104], ["N", 0.5, 0.5, 0.4104], ["N", 0.6667, 0.8333, 0.4104], ["N", 0.5, 0.0, 0.4104], ["N", 0.6667, 0.3333, 0.4104], ["N", 0.8333, 0.6667, 0.4104], ["N", 0.8333, 0.1667, 0.4104], ["Ga", 0.0, 0.5, 0.3695], ["Ga", 0.1667, 0.8333, 0.3695], ["Ga", 0.0, 0.0, 0.3695], ["Ga", 0.1667, 0.3333, 0.3695], ["Ga", 0.3333, 0.6667, 0.3695], ["Ga", 0.3333, 0.1667, 0.3695], ["Ga", 0.5, 0.5, 0.3695], ["Ga", 0.6667, 0.8333, 0.3695], ["Ga", 0.5, 0.0, 0.3695], ["Ga", 0.6667, 0.3333, 0.3695], ["Ga", 0.8333, 0.6667, 0.3695], ["Ga", 0.8333, 0.1667, 0.3695], ["N", 0.1667, 0.6667, 0.3561], ["N", 0.3333, 1.0, 0.3561], ["N", 0.1667, 0.1667, 0.3561], ["N", 0.3333, 0.5, 0.3561], ["N", 0.5, 0.8333, 0.3561], ["N", 0.5, 0.3333, 0.3561], ["N", 0.6667, 0.6667, 0.3561], ["N", 0.8333, 1.0, 0.3561], ["N", 0.6667, 0.1667, 0.3561], ["N", 0.8333, 0.5, 0.3561], ["N", 0.0, 0.8333, 0.3561], ["N", 1.0, 0.3333, 0.3561], ["H", 0.3333, 1.0, 0.3348], ["H", 0.1667, 0.1667, 0.3348], ["H", 0.3333, 0.5, 0.3348], ["H", 0.5, 0.8333, 0.3348], ["H", 0.6667, 0.6667, 0.3348], ["H", 0.6667, 0.1667, 0.3348], ["H", 0.8333, 0.5, 0.3348], ["H", 0.0, 0.8333, 0.3348], ["H", 1.0, 0.3333, 0.3348], ["Ga", 0.9988, 0.4965, 0.9983], ["Ga", 0.1644, 0.8291, 0.9978], ["Ga", 0.0011, 0.9996, 0.9992], ["Ga", 0.1711, 0.3388, 0.0012], ["Ga", 0.3381, 0.667, 0.9982], ["Ga", 0.3357, 0.166, 0.0067], ["Ga", 0.5054, 0.5009, 0.0], ["Ga", 0.6723, 0.8315, 0.0015], ["Ga", 0.5049, 0.9955, 0.9973], ["Ga", 0.6676, 0.3275, 0.9997], ["Ga", 0.8351, 0.6637, 0.0011], ["Ga", 0.8349, 0.1673, 0.9976], ["N", 0.1701, 0.666, 0.0121], ["N", 0.3362, 0.9967, 0.0113], ["N", 0.1682, 0.1669, 0.0134], ["N", 0.3392, 0.5036, 0.0135], ["N", 0.5025, 0.8314, 0.0129], ["N", 0.5026, 0.3321, 0.0141], ["N", 0.6697, 0.6654, 0.0145], ["N", 0.8369, 0.002, 0.0129], ["N", 0.6665, 0.1606, 0.0128], ["N", 0.8327, 0.4951, 0.0136], ["N", 0.0028, 0.8348, 0.0132], ["N", 0.0004, 0.3316, 0.0133], ["Ga", 0.1671, 0.6659, 0.0532], ["Ga", 0.3338, 0.9971, 0.0541], ["Ga", 0.1651, 0.1666, 0.0549], ["Ga", 0.3345, 0.5015, 0.0541], ["Ga", 0.4999, 0.8327, 0.0538], ["Ga", 0.5023, 0.3351, 0.0551], ["Ga", 0.6673, 0.6667, 0.0547], ["Ga", 0.834, 0.0011, 0.0538], ["Ga", 0.6669, 0.1654, 0.0536], ["Ga", 0.8338, 0.4992, 0.0541], ["Ga", 0.0006, 0.8337, 0.0539], ["Ga", 0.9991, 0.3332, 0.0538], ["N", 0.0, 0.5, 0.0677], ["N", 0.1667, 0.8333, 0.0677], ["N", 0.0, 0.0, 0.0677], ["N", 0.1667, 0.3333, 0.0677], ["N", 0.3333, 0.6667, 0.0677], ["N", 0.3333, 0.1667, 0.0677], ["N", 0.5, 0.5, 0.0677], ["N", 0.6667, 0.8333, 0.0677], ["N", 0.5, 0.0, 0.0677], ["N", 0.6667, 0.3333, 0.0677], ["N", 0.8333, 0.6667, 0.0677], ["N", 0.8333, 0.1667, 0.0677], ["Ga", 0.0, 0.5, 0.1086], ["Ga", 0.1667, 0.8333, 0.1086], ["Ga", 0.0, 0.0, 0.1086], ["Ga", 0.1667, 0.3333, 0.1086], ["Ga", 0.3333, 0.6667, 0.1086], ["Ga", 0.3333, 0.1667, 0.1086], ["Ga", 0.5, 0.5, 0.1086], ["Ga", 0.6667, 0.8333, 0.1086], ["Ga", 0.5, 0.0, 0.1086], ["Ga", 0.6667, 0.3333, 0.1086], ["Ga", 0.8333, 0.6667, 0.1086], ["Ga", 0.8333, 0.1667, 0.1086], ["N", 0.1667, 0.6667, 0.122], ["N", 0.3333, 1.0, 0.122], ["N", 0.1667, 0.1667, 0.122], ["N", 0.3333, 0.5, 0.122], ["N", 0.5, 0.8333, 0.122], ["N", 0.5, 0.3333, 0.122], ["N", 0.6667, 0.6667, 0.122], ["N", 0.8333, 1.0, 0.122], ["N", 0.6667, 0.1667, 0.122], ["N", 0.8333, 0.5, 0.122], ["N", 0.0, 0.8333, 0.122], ["N", 1.0, 0.3333, 0.122], ["Ga", 0.1667, 0.6667, 0.1629], ["Ga", 0.3333, 1.0, 0.1629], ["Ga", 0.1667, 0.1667, 0.1629], ["Ga", 0.3333, 0.5, 0.1629], ["Ga", 0.5, 0.8333, 0.1629], ["Ga", 0.5, 0.3333, 0.1629], ["Ga", 0.6667, 0.6667, 0.1629], ["Ga", 0.8333, 1.0, 0.1629], ["Ga", 0.6667, 0.1667, 0.1629], ["Ga", 0.8333, 0.5, 0.1629], ["Ga", 0.0, 0.8333, 0.1629], ["Ga", 1.0, 0.3333, 0.1629], ["N", 0.0, 0.5, 0.1763], ["N", 0.1667, 0.8333, 0.1763], ["N", 0.0, 0.0, 0.1763], ["N", 0.1667, 0.3333, 0.1763], ["N", 0.3333, 0.6667, 0.1763], ["N", 0.3333, 0.1667, 0.1763], ["N", 0.5, 0.5, 0.1763], ["N", 0.6667, 0.8333, 0.1763], ["N", 0.5, 0.0, 0.1763], ["N", 0.6667, 0.3333, 0.1763], ["N", 0.8333, 0.6667, 0.1763], ["N", 0.8333, 0.1667, 0.1763], ["Ga", 0.0, 0.5, 0.2172], ["Ga", 0.1667, 0.8333, 0.2172], ["Ga", 0.0, 0.0, 0.2172], ["Ga", 0.1667, 0.3333, 0.2172], ["Ga", 0.3333, 0.6667, 0.2172], ["Ga", 0.3333, 0.1667, 0.2172], ["Ga", 0.5, 0.5, 0.2172], ["Ga", 0.6667, 0.8333, 0.2172], ["Ga", 0.5, 0.0, 0.2172], ["Ga", 0.6667, 0.3333, 0.2172], ["Ga", 0.8333, 0.6667, 0.2172], ["Ga", 0.8333, 0.1667, 0.2172], ["N", 0.1667, 0.6667, 0.2306], ["N", 0.3333, 1.0, 0.2306], ["N", 0.1667, 0.1667, 0.2306], ["N", 0.3333, 0.5, 0.2306], ["N", 0.5, 0.8333, 0.2306], ["N", 0.5, 0.3333, 0.2306], ["N", 0.6667, 0.6667, 0.2306], ["N", 0.8333, 1.0, 0.2306], ["N", 0.6667, 0.1667, 0.2306], ["N", 0.8333, 0.5, 0.2306], ["N", 0.0, 0.8333, 0.2306], ["N", 1.0, 0.3333, 0.2306], ["H", 0.3333, 1.0, 0.2519], ["H", 0.1667, 0.1667, 0.2519], ["H", 0.3333, 0.5, 0.2519], ["H", 0.5, 0.8333, 0.2519], ["H", 0.6667, 0.6667, 0.2519], ["H", 0.6667, 0.1667, 0.2519], ["H", 0.8333, 0.5, 0.2519], ["H", 0.0, 0.8333, 0.2519], ["H", 1.0, 0.3333, 0.2519], ["O", 0.8487, 0.1892, 0.628], ["O", 0.8255, 0.6746, 0.6276], ["O", 0.5021, 0.6832, 0.9116], ["Y", 0.4097, 0.8667, 0.7696], ["O", 0.9046, 0.0251, 0.6908], ["Y", 0.6135, 0.6045, 0.8777], ["O", 0.65, 0.303, 0.9619], ["O", 0.4132, 0.8663, 0.8421], ["Ta", 0.5567, 0.8344, 0.9376], ["O", 0.7631, 0.405, 0.7488], ["O", 0.2421, 0.2464, 0.9115], ["O", 0.7139, 0.3229, 0.8027], ["Y", 0.9749, 0.8263, 0.9368], ["O", 0.0097, 0.0127, 0.9603], ["Ta", 0.1863, 0.9877, 0.6487], ["O", 0.3467, 0.9154, 0.7317], ["Ta", 0.7659, 0.2522, 0.7691], ["O", 0.6767, 0.8239, 0.9624], ["Y", 0.3579, 0.4744, 0.9334], ["O", 0.1671, 0.4146, 0.7331], ["Y", 0.5303, 0.6574, 0.72], ["O", 0.3941, 0.4835, 0.6823], ["O", 0.6692, 0.834, 0.8591], ["O", 0.3243, 0.9649, 0.6734], ["O", 0.9479, 0.0514, 0.8252], ["O", 0.9512, 0.2117, 0.8962], ["O", 0.618, 0.0908, 0.6849], ["Y", 0.181, 0.7898, 0.7042], ["O", 0.9616, 0.9054, 0.884], ["O", 0.3576, 0.6775, 0.9577], ["O", 0.5748, 0.8112, 0.686], ["O", 0.196, 0.6969, 0.7816], ["O", 0.8245, 0.1173, 0.788], ["Y", 0.0439, 0.7741, 0.7771], ["Y", 0.7306, 0.0194, 0.7113], ["Y", 0.9158, 0.8572, 0.7137], ["O", 0.1437, 0.6093, 0.6822], ["O", 0.1542, 0.8278, 0.6257], ["O", 0.7914, 0.5997, 0.8542], ["Ta", 0.5187, 0.7818, 0.8351], ["O", 0.7346, 0.8572, 0.7392], ["Y", 0.22, 0.5092, 0.6498], ["O", 0.212, 0.1509, 0.6708], ["O", 0.4333, 0.332, 0.7944], ["O", 0.4423, 0.1307, 0.9062], ["Y", 0.2408, 0.3051, 0.7051], ["Y", 0.2828, 0.9668, 0.837], ["O", 0.3127, 0.1834, 0.7306], ["Y", 0.8676, 0.0275, 0.8673], ["Y", 0.7043, 0.4747, 0.7085], ["Y", 0.4485, 0.1124, 0.7079], ["O", 0.0781, 0.8036, 0.8432], ["O", 0.6625, 0.8616, 0.6274], ["Y", 0.995, 0.145, 0.6504], ["Ta", 0.3891, 0.2458, 0.8908], ["O", 0.1669, 0.4826, 0.906], ["O", 0.0765, 0.3231, 0.6791], ["Y", 0.0261, 0.1942, 0.9385], ["Y", 0.6909, 0.4851, 0.9364], ["O", 0.7246, 0.3434, 0.9005], ["Y", 0.2431, 0.1463, 0.7722], ["Y", 0.6532, 0.4751, 0.7796], ["O", 0.0486, 0.8434, 0.6767], ["Y", 0.492, 0.8884, 0.652], ["Y", 0.9712, 0.63, 0.6498], ["Y", 0.7055, 0.2454, 0.6502], ["O", 0.8506, 0.2284, 0.734], ["O", 0.3246, 0.1306, 0.6238], ["O", 0.5212, 0.3786, 0.8594], ["O", 0.8188, 0.6982, 0.7888], ["O", 0.0013, 0.5001, 0.9606], ["O", 0.4437, 0.5887, 0.8402], ["O", 0.3511, 0.7014, 0.627], ["O", 0.8473, 0.4419, 0.6797], ["O", 0.1481, 0.3697, 0.8466], ["Ta", 0.9783, 0.2348, 0.8121], ["O", 0.2642, 0.9784, 0.7933], ["O", 0.0656, 0.7348, 0.9046], ["O", 0.5871, 0.8374, 0.7999], ["O", 0.0232, 0.9632, 0.7633], ["O", 0.1846, 0.3236, 0.626], ["O", 0.8351, 0.6612, 0.9632], ["O", 0.0342, 0.9964, 0.6268], ["O", 0.5011, 0.5275, 0.6259], ["O", 0.5421, 0.3083, 0.6834], ["O", 0.5805, 0.5109, 0.7403], ["O", 0.7943, 0.6682, 0.9063], ["Y", 0.2097, 0.5095, 0.7721], ["O", 0.9807, 0.379, 0.7888], ["Y", 0.6623, 0.6987, 0.6507], ["Y", 0.8156, 0.8981, 0.7823], ["O", 0.9722, 0.5021, 0.8676], ["O", 0.286, 0.1509, 0.8566], ["O", 0.5057, 0.4331, 0.9089], ["O", 0.0035, 0.7258, 0.7325], ["O", 0.5936, 0.0973, 0.7595], ["Y", 0.3409, 0.3529, 0.8307], ["Ta", 0.9565, 0.7352, 0.8739], ["Ta", 0.0454, 0.3871, 0.8759], ["O", 0.6674, 0.9764, 0.9125], ["O", 0.7414, 0.6744, 0.6929], ["O", 0.1485, 0.8191, 0.9596], ["O", 0.5428, 0.0561, 0.6249], ["O", 0.1867, 0.3509, 0.9632], ["O", 0.84, 0.1737, 0.9591], ["Y", 0.1541, 0.6466, 0.9359], ["O", 0.8769, 0.2405, 0.8461], ["O", 0.4096, 0.6802, 0.7541], ["Y", 0.6659, 0.1699, 0.9297], ["O", 0.0333, 0.5076, 0.6259], ["Y", 0.7461, 0.379, 0.8544], ["Y", 0.4303, 0.3313, 0.6471], ["Y", 0.9958, 0.41, 0.7075], ["O", 0.5159, 0.491, 0.9625], ["O", 0.5174, 0.9698, 0.9583], ["O", 0.1649, 0.2874, 0.7963], ["O", 0.6326, 0.3548, 0.6254]]}, "structure_after_r2scan": {"lattice_angstrom": [[9.567, 5.524, 0.0], [-9.567, 5.524, 0.0], [0.0, 0.0, 47.823]], "sites_fractional": [["Ga", 0.003, 0.5003, 0.5875], ["Ga", 0.1649, 0.8315, 0.5865], ["Ga", 0.0017, 0.9985, 0.5871], ["Ga", 0.1682, 0.3333, 0.5874], ["Ga", 0.3362, 0.6754, 0.588], ["Ga", 0.3302, 0.1618, 0.5851], ["Ga", 0.4989, 0.5077, 0.5871], ["Ga", 0.6656, 0.8421, 0.5887], ["Ga", 0.5056, 0.0112, 0.5873], ["Ga", 0.6603, 0.3401, 0.5877], ["Ga", 0.8297, 0.6694, 0.5884], ["Ga", 0.8338, 0.1731, 0.5887], ["N", 0.1675, 0.6682, 0.5735], ["N", 0.333, 0.9977, 0.5731], ["N", 0.1654, 0.1659, 0.5732], ["N", 0.3315, 0.5053, 0.574], ["N", 0.5013, 0.8411, 0.5738], ["N", 0.4931, 0.3362, 0.5734], ["N", 0.6665, 0.6737, 0.5741], ["N", 0.8361, 0.0053, 0.5751], ["N", 0.6709, 0.1773, 0.5736], ["N", 0.8339, 0.5035, 0.5749], ["N", 0.9981, 0.8324, 0.5735], ["N", 0.0018, 0.3342, 0.5738], ["Ga", 0.1671, 0.6667, 0.5327], ["Ga", 0.3336, 0.9991, 0.5324], ["Ga", 0.1662, 0.1667, 0.5325], ["Ga", 0.3329, 0.5009, 0.533], ["Ga", 0.5002, 0.8342, 0.533], ["Ga", 0.4993, 0.3341, 0.5325], ["Ga", 0.667, 0.6681, 0.5331], ["Ga", 0.8336, 0.0009, 0.5335], ["Ga", 0.6678, 0.1684, 0.5329], ["Ga", 0.8336, 0.5006, 0.5334], ["Ga", 0.9994, 0.8329, 0.5327], ["Ga", 0.0, 0.3332, 0.533], ["N", 0.0, 0.5, 0.519], ["N", 0.1667, 0.8333, 0.519], ["N", 0.0, 0.0, 0.519], ["N", 0.1667, 0.3333, 0.519], ["N", 0.3333, 0.6667, 0.519], ["N", 0.3333, 0.1667, 0.519], ["N", 0.5, 0.5, 0.519], ["N", 0.6667, 0.8333, 0.519], ["N", 0.5, 0.0, 0.519], ["N", 0.6667, 0.3333, 0.519], ["N", 0.8333, 0.6667, 0.519], ["N", 0.8333, 0.1667, 0.519], ["Ga", 0.0, 0.5, 0.4781], ["Ga", 0.1667, 0.8333, 0.4781], ["Ga", 0.0, 0.0, 0.4781], ["Ga", 0.1667, 0.3333, 0.4781], ["Ga", 0.3333, 0.6667, 0.4781], ["Ga", 0.3333, 0.1667, 0.4781], ["Ga", 0.5, 0.5, 0.4781], ["Ga", 0.6667, 0.8333, 0.4781], ["Ga", 0.5, 0.0, 0.4781], ["Ga", 0.6667, 0.3333, 0.4781], ["Ga", 0.8333, 0.6667, 0.4781], ["Ga", 0.8333, 0.1667, 0.4781], ["N", 0.1667, 0.6667, 0.4647], ["N", 0.3333, 1.0, 0.4647], ["N", 0.1667, 0.1667, 0.4647], ["N", 0.3333, 0.5, 0.4647], ["N", 0.5, 0.8333, 0.4647], ["N", 0.5, 0.3333, 0.4647], ["N", 0.6667, 0.6667, 0.4647], ["N", 0.8333, 1.0, 0.4647], ["N", 0.6667, 0.1667, 0.4647], ["N", 0.8333, 0.5, 0.4647], ["N", 0.0, 0.8333, 0.4647], ["N", 1.0, 0.3333, 0.4647], ["Ga", 0.1667, 0.6667, 0.4238], ["Ga", 0.3333, 1.0, 0.4238], ["Ga", 0.1667, 0.1667, 0.4238], ["Ga", 0.3333, 0.5, 0.4238], ["Ga", 0.5, 0.8333, 0.4238], ["Ga", 0.5, 0.3333, 0.4238], ["Ga", 0.6667, 0.6667, 0.4238], ["Ga", 0.8333, 1.0, 0.4238], ["Ga", 0.6667, 0.1667, 0.4238], ["Ga", 0.8333, 0.5, 0.4238], ["Ga", 0.0, 0.8333, 0.4238], ["Ga", 1.0, 0.3333, 0.4238], ["N", 0.0, 0.5, 0.4104], ["N", 0.1667, 0.8333, 0.4104], ["N", 0.0, 0.0, 0.4104], ["N", 0.1667, 0.3333, 0.4104], ["N", 0.3333, 0.6667, 0.4104], ["N", 0.3333, 0.1667, 0.4104], ["N", 0.5, 0.5, 0.4104], ["N", 0.6667, 0.8333, 0.4104], ["N", 0.5, 0.0, 0.4104], ["N", 0.6667, 0.3333, 0.4104], ["N", 0.8333, 0.6667, 0.4104], ["N", 0.8333, 0.1667, 0.4104], ["Ga", 0.0, 0.5, 0.3695], ["Ga", 0.1667, 0.8333, 0.3695], ["Ga", 0.0, 0.0, 0.3695], ["Ga", 0.1667, 0.3333, 0.3695], ["Ga", 0.3333, 0.6667, 0.3695], ["Ga", 0.3333, 0.1667, 0.3695], ["Ga", 0.5, 0.5, 0.3695], ["Ga", 0.6667, 0.8333, 0.3695], ["Ga", 0.5, 0.0, 0.3695], ["Ga", 0.6667, 0.3333, 0.3695], ["Ga", 0.8333, 0.6667, 0.3695], ["Ga", 0.8333, 0.1667, 0.3695], ["N", 0.1667, 0.6667, 0.3561], ["N", 0.3333, 1.0, 0.3561], ["N", 0.1667, 0.1667, 0.3561], ["N", 0.3333, 0.5, 0.3561], ["N", 0.5, 0.8333, 0.3561], ["N", 0.5, 0.3333, 0.3561], ["N", 0.6667, 0.6667, 0.3561], ["N", 0.8333, 1.0, 0.3561], ["N", 0.6667, 0.1667, 0.3561], ["N", 0.8333, 0.5, 0.3561], ["N", 0.0, 0.8333, 0.3561], ["N", 1.0, 0.3333, 0.3561], ["H", 0.3333, 1.0, 0.3348], ["H", 0.1667, 0.1667, 0.3348], ["H", 0.3333, 0.5, 0.3348], ["H", 0.5, 0.8333, 0.3348], ["H", 0.6667, 0.6667, 0.3348], ["H", 0.6667, 0.1667, 0.3348], ["H", 0.8333, 0.5, 0.3348], ["H", 0.0, 0.8333, 0.3348], ["H", 1.0, 0.3333, 0.3348], ["Ga", 0.9975, 0.4947, 0.998], ["Ga", 0.1621, 0.8276, 0.9972], ["Ga", 0.9994, 0.997, 0.9985], ["Ga", 0.169, 0.3364, 0.0008], ["Ga", 0.3364, 0.6655, 0.9981], ["Ga", 0.3348, 0.1647, 0.0061], ["Ga", 0.5029, 0.4986, 0.9998], ["Ga", 0.671, 0.8297, 0.0009], ["Ga", 0.5036, 0.9939, 0.9967], ["Ga", 0.6659, 0.3247, 0.9993], ["Ga", 0.8327, 0.6606, 0.0003], ["Ga", 0.8339, 0.1654, 0.9976], ["N", 0.1688, 0.6648, 0.0118], ["N", 0.3349, 0.9951, 0.0109], ["N", 0.1667, 0.1646, 0.013], ["N", 0.3371, 0.5017, 0.0132], ["N", 0.5018, 0.8302, 0.0125], ["N", 0.5019, 0.3308, 0.0138], ["N", 0.668, 0.6635, 0.014], ["N", 0.8356, 0.9998, 0.0126], ["N", 0.6652, 0.1586, 0.0125], ["N", 0.8313, 0.493, 0.0132], ["N", 0.0003, 0.832, 0.0128], ["N", 0.9991, 0.3301, 0.0132], ["Ga", 0.1668, 0.6658, 0.0531], ["Ga", 0.3337, 0.9969, 0.0539], ["Ga", 0.1648, 0.1663, 0.0547], ["Ga", 0.3342, 0.5012, 0.054], ["Ga", 0.4999, 0.8327, 0.0536], ["Ga", 0.5022, 0.3349, 0.0549], ["Ga", 0.6672, 0.6665, 0.0544], ["Ga", 0.8338, 0.0008, 0.0537], ["Ga", 0.6668, 0.1652, 0.0535], ["Ga", 0.8335, 0.4991, 0.0539], ["Ga", 0.0, 0.8333, 0.0537], ["Ga", 0.9989, 0.3331, 0.0538], ["N", 0.0, 0.5, 0.0677], ["N", 0.1667, 0.8333, 0.0677], ["N", 0.0, 0.0, 0.0677], ["N", 0.1667, 0.3333, 0.0677], ["N", 0.3333, 0.6667, 0.0677], ["N", 0.3333, 0.1667, 0.0677], ["N", 0.5, 0.5, 0.0677], ["N", 0.6667, 0.8333, 0.0677], ["N", 0.5, 0.0, 0.0677], ["N", 0.6667, 0.3333, 0.0677], ["N", 0.8333, 0.6667, 0.0677], ["N", 0.8333, 0.1667, 0.0677], ["Ga", 0.0, 0.5, 0.1086], ["Ga", 0.1667, 0.8333, 0.1086], ["Ga", 0.0, 0.0, 0.1086], ["Ga", 0.1667, 0.3333, 0.1086], ["Ga", 0.3333, 0.6667, 0.1086], ["Ga", 0.3333, 0.1667, 0.1086], ["Ga", 0.5, 0.5, 0.1086], ["Ga", 0.6667, 0.8333, 0.1086], ["Ga", 0.5, 0.0, 0.1086], ["Ga", 0.6667, 0.3333, 0.1086], ["Ga", 0.8333, 0.6667, 0.1086], ["Ga", 0.8333, 0.1667, 0.1086], ["N", 0.1667, 0.6667, 0.122], ["N", 0.3333, 1.0, 0.122], ["N", 0.1667, 0.1667, 0.122], ["N", 0.3333, 0.5, 0.122], ["N", 0.5, 0.8333, 0.122], ["N", 0.5, 0.3333, 0.122], ["N", 0.6667, 0.6667, 0.122], ["N", 0.8333, 1.0, 0.122], ["N", 0.6667, 0.1667, 0.122], ["N", 0.8333, 0.5, 0.122], ["N", 0.0, 0.8333, 0.122], ["N", 1.0, 0.3333, 0.122], ["Ga", 0.1667, 0.6667, 0.1629], ["Ga", 0.3333, 1.0, 0.1629], ["Ga", 0.1667, 0.1667, 0.1629], ["Ga", 0.3333, 0.5, 0.1629], ["Ga", 0.5, 0.8333, 0.1629], ["Ga", 0.5, 0.3333, 0.1629], ["Ga", 0.6667, 0.6667, 0.1629], ["Ga", 0.8333, 1.0, 0.1629], ["Ga", 0.6667, 0.1667, 0.1629], ["Ga", 0.8333, 0.5, 0.1629], ["Ga", 0.0, 0.8333, 0.1629], ["Ga", 1.0, 0.3333, 0.1629], ["N", 0.0, 0.5, 0.1763], ["N", 0.1667, 0.8333, 0.1763], ["N", 0.0, 0.0, 0.1763], ["N", 0.1667, 0.3333, 0.1763], ["N", 0.3333, 0.6667, 0.1763], ["N", 0.3333, 0.1667, 0.1763], ["N", 0.5, 0.5, 0.1763], ["N", 0.6667, 0.8333, 0.1763], ["N", 0.5, 0.0, 0.1763], ["N", 0.6667, 0.3333, 0.1763], ["N", 0.8333, 0.6667, 0.1763], ["N", 0.8333, 0.1667, 0.1763], ["Ga", 0.0, 0.5, 0.2172], ["Ga", 0.1667, 0.8333, 0.2172], ["Ga", 0.0, 0.0, 0.2172], ["Ga", 0.1667, 0.3333, 0.2172], ["Ga", 0.3333, 0.6667, 0.2172], ["Ga", 0.3333, 0.1667, 0.2172], ["Ga", 0.5, 0.5, 0.2172], ["Ga", 0.6667, 0.8333, 0.2172], ["Ga", 0.5, 0.0, 0.2172], ["Ga", 0.6667, 0.3333, 0.2172], ["Ga", 0.8333, 0.6667, 0.2172], ["Ga", 0.8333, 0.1667, 0.2172], ["N", 0.1667, 0.6667, 0.2306], ["N", 0.3333, 1.0, 0.2306], ["N", 0.1667, 0.1667, 0.2306], ["N", 0.3333, 0.5, 0.2306], ["N", 0.5, 0.8333, 0.2306], ["N", 0.5, 0.3333, 0.2306], ["N", 0.6667, 0.6667, 0.2306], ["N", 0.8333, 1.0, 0.2306], ["N", 0.6667, 0.1667, 0.2306], ["N", 0.8333, 0.5, 0.2306], ["N", 0.0, 0.8333, 0.2306], ["N", 1.0, 0.3333, 0.2306], ["H", 0.3333, 1.0, 0.2519], ["H", 0.1667, 0.1667, 0.2519], ["H", 0.3333, 0.5, 0.2519], ["H", 0.5, 0.8333, 0.2519], ["H", 0.6667, 0.6667, 0.2519], ["H", 0.6667, 0.1667, 0.2519], ["H", 0.8333, 0.5, 0.2519], ["H", 0.0, 0.8333, 0.2519], ["H", 1.0, 0.3333, 0.2519], ["O", 0.841, 0.1871, 0.6278], ["O", 0.8185, 0.6715, 0.6274], ["O", 0.4934, 0.6761, 0.9114], ["Y", 0.3898, 0.8539, 0.77], ["O", 0.8864, 0.0159, 0.6908], ["Y", 0.5999, 0.5937, 0.877], ["O", 0.6448, 0.2953, 0.9615], ["O", 0.39, 0.8508, 0.8415], ["Ta", 0.5515, 0.8277, 0.9376], ["O", 0.7396, 0.3919, 0.7493], ["O", 0.2285, 0.2394, 0.9108], ["O", 0.6913, 0.311, 0.8028], ["Y", 0.9649, 0.817, 0.9357], ["O", 0.0037, 0.0052, 0.9594], ["Ta", 0.1748, 0.983, 0.6489], ["O", 0.341, 0.9037, 0.7307], ["Ta", 0.7479, 0.2409, 0.7695], ["O", 0.6743, 0.8182, 0.9617], ["Y", 0.3493, 0.4687, 0.9331], ["O", 0.152, 0.4032, 0.7339], ["Y", 0.5153, 0.6489, 0.7204], ["O", 0.3787, 0.4746, 0.6821], ["O", 0.6509, 0.8202, 0.8587], ["O", 0.3116, 0.9606, 0.6737], ["O", 0.9202, 0.0409, 0.8273], ["O", 0.9318, 0.2057, 0.8969], ["O", 0.6042, 0.0813, 0.6849], ["Y", 0.1671, 0.7851, 0.7048], ["O", 0.9427, 0.8853, 0.8837], ["O", 0.3539, 0.6743, 0.9575], ["O", 0.5625, 0.8023, 0.6861], ["O", 0.1731, 0.6826, 0.7795], ["O", 0.8058, 0.1066, 0.7884], ["Y", 0.0212, 0.7607, 0.7775], ["Y", 0.7135, 0.0104, 0.7123], ["Y", 0.8994, 0.8494, 0.7145], ["O", 0.1299, 0.6049, 0.6826], ["O", 0.146, 0.8256, 0.6257], ["O", 0.7709, 0.587, 0.8527], ["Ta", 0.4978, 0.7679, 0.8353], ["O", 0.7179, 0.8474, 0.7396], ["Y", 0.2085, 0.5047, 0.6505], ["O", 0.1985, 0.1472, 0.6706], ["O", 0.4075, 0.3216, 0.7942], ["O", 0.4299, 0.1196, 0.9045], ["Y", 0.2281, 0.2969, 0.7057], ["Y", 0.2601, 0.9514, 0.8375], ["O", 0.2905, 0.1652, 0.731], ["Y", 0.847, 0.0098, 0.8702], ["Y", 0.6912, 0.467, 0.709], ["Y", 0.4376, 0.1047, 0.7086], ["O", 0.0546, 0.7875, 0.842], ["O", 0.6552, 0.8567, 0.6272], ["Y", 0.9836, 0.1398, 0.651], ["Ta", 0.3754, 0.2354, 0.8903], ["O", 0.152, 0.4778, 0.9051], ["O", 0.0643, 0.3181, 0.6797], ["Y", 0.0216, 0.1878, 0.9378], ["Y", 0.6775, 0.4741, 0.9363], ["O", 0.7165, 0.3327, 0.8997], ["Y", 0.2217, 0.1327, 0.7728], ["Y", 0.6289, 0.4617, 0.7797], ["O", 0.0353, 0.8387, 0.6766], ["Y", 0.4809, 0.8818, 0.6524], ["Y", 0.9593, 0.6237, 0.6506], ["Y", 0.6943, 0.2384, 0.6506], ["O", 0.8337, 0.2224, 0.7341], ["O", 0.3146, 0.1267, 0.624], ["O", 0.5033, 0.3664, 0.8588], ["O", 0.7952, 0.6849, 0.7875], ["O", 0.9985, 0.4962, 0.9603], ["O", 0.4241, 0.5744, 0.8395], ["O", 0.3432, 0.6949, 0.627], ["O", 0.835, 0.4346, 0.68], ["O", 0.1225, 0.3601, 0.8472], ["Ta", 0.956, 0.2241, 0.8138], ["O", 0.244, 0.9641, 0.7935], ["O", 0.0578, 0.7266, 0.9044], ["O", 0.5654, 0.8226, 0.8001], ["O", 0.0021, 0.9507, 0.7638], ["O", 0.1767, 0.3215, 0.6261], ["O", 0.8264, 0.6519, 0.9623], ["O", 0.025, 0.9938, 0.6266], ["O", 0.4965, 0.5233, 0.6258], ["O", 0.5293, 0.3005, 0.6836], ["O", 0.5581, 0.4956, 0.7398], ["O", 0.7815, 0.6488, 0.9052], ["Y", 0.1935, 0.4985, 0.7731], ["O", 0.9596, 0.3655, 0.789], ["Y", 0.655, 0.6955, 0.6509], ["Y", 0.7942, 0.8856, 0.7832], ["O", 0.9565, 0.5064, 0.8673], ["O", 0.2684, 0.1395, 0.8563], ["O", 0.4934, 0.4227, 0.9083], ["O", 0.9869, 0.7172, 0.7324], ["O", 0.5778, 0.0841, 0.7593], ["Y", 0.317, 0.3394, 0.8313], ["Ta", 0.9393, 0.7109, 0.8736], ["Ta", 0.0209, 0.3815, 0.8763], ["O", 0.6627, 0.9665, 0.9116], ["O", 0.7273, 0.666, 0.6933], ["O", 0.1417, 0.8154, 0.9592], ["O", 0.5342, 0.0488, 0.6249], ["O", 0.1798, 0.3446, 0.9628], ["O", 0.8369, 0.1681, 0.959], ["Y", 0.1499, 0.6449, 0.9359], ["O", 0.8545, 0.2399, 0.8468], ["O", 0.3914, 0.6677, 0.7546], ["Y", 0.67, 0.1653, 0.9297], ["O", 0.0251, 0.5064, 0.6259], ["Y", 0.7258, 0.3664, 0.8537], ["Y", 0.418, 0.3273, 0.6477], ["Y", 0.9839, 0.4043, 0.7082], ["O", 0.5069, 0.4841, 0.9621], ["O", 0.5157, 0.9665, 0.9577], ["O", 0.1403, 0.2718, 0.7976], ["O", 0.6256, 0.3489, 0.6253]]}, "definitions": "The barrier for holes is the channel's valence edge less the insulator's, and that for electrons is the insulator's conduction edge less the channel's. By our own rule, the glass's valence edge passes over one filled level for every 20 anions, which in oxides usually puts it 0.2 to 0.7 eV under the highest, and with nitrogen can put it further. Its conduction edge passes over up to as many empty levels that are spread over fewer than ten atoms.", "run_times": ["r²SCAN and HSE06 on the channel's crystal (4 atoms): 11 s on 16 vCPUs (Intel Xeon).", "melt, quench and vibrations of the glass with PET-MAD, 6 runs (97 atoms): 1,615 to 3,636 s each on 4 vCPUs (AMD EPYC).", "r²SCAN relaxation of the glass in the DFT code, 6 runs (97 atoms): 122 to 611 s each on 16 vCPUs (AMD EPYC, Intel Xeon).", "levels of the glass in the DFT code, once with HSE06 and twice with dielectric-dependent PBE0, 6 runs (97 atoms): 213 to 469 s each on 16 vCPUs (AMD EPYC, Intel Xeon).", "melt and quench of the insulator on the channel with PET-MAD, 10 runs (285 atoms): 750 to 3,340 s each on 16 vCPUs (AMD EPYC, Intel Xeon).", "r²SCAN relaxation of the stack in the DFT code, 10 runs (375 atoms): 489 to 903 s each on 16 vCPUs (AMD EPYC, Intel Xeon)."]}